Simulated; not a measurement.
{"formula": "Ba2GdMoO6", "space_group": "C2/m", "property": "surface energy and band edges", "of": {"face": "(0 1 0)", "terminations": ["O, with 2 Ba at 0.12 Å beneath it as cut", "GdMoO4, with O at 2.02 Å beneath it as cut"]}, "method": {"name": "r²SCAN+U (U = 2.7 eV on Mo) on a slab", "program": "dft", "known_error": "Magnets with a gap are untested, and on ten faces of other crystals ionisation energies were on average 0.8 eV too low in r²SCAN and 0.4 eV off in HSE06, and up to 1.7 and 1.1 too low. No slab in those tests had a U."}, "notes": ["The slab was started in the crystal's magnetic order, and no other was tried at the face.", "The moments are sizes, for each element's outermost atoms, however deep those lie. Each is within a sphere whose radius is about 0.4 of its atom's shortest bond, so a change in that bond at the face changes the value by that alone.", "The cut breaks 22.6 Ba–O (2.80 to 3.20 Å), 2.8 Gd–O (2.26 Å) and 2.8 Mo–O (2.02 Å) bonds per nm², for the two new faces together.", "The slab's two sides differ, so its energy and stress are their means, and any pair of numbers is in the order of the terminations.", "The slab is bare and stoichiometric. A learned potential (PET-OMat, with Tb for Gd) chose its cut and starting positions, from which r²SCAN+U relaxed it, with its middle held. A reconstruction may have been missed.", "The remaining notes are on the crystal's structure and ground state.", "The gap in r²SCAN+U may be too narrow, but a U on Mo or W can also open a gap in a crystal that is really a metal.", "r²SCAN+U can choose the wrong magnetic order, or give one to a crystal that really has none."], "caution": "Some of these results are doubtful; see the notes after them.", "structure": {"cell": {"a": 8.336, "b": 8.566, "c": 5.948, "beta": 134.45}, "sites": [["Ba", "4g", 0, 0.2516, 0], ["Gd", "2c", 0, 0, 0.5], ["Mo", "2d", 0, 0.5, 0.5], ["O", "4h", 0, 0.2642, 0.5], ["O", "4i", 0.2419, 0, 0.438], ["O", "4i", 0.2963, 0, 0.0289]], "relaxed_in": "r²SCAN+U (U = 2.7 eV on Mo)", "starting_structure": "a calculated one from the Materials Project", "slab": {"atoms": 60, "thickness_A": 25.7, "surface_cell": {"a": 5.95, "b": 5.95, "gamma": 88.9}}}, "values": {"mean_surface_energy_J_per_m2": 0.96, "ionisation_energy_eV": [2.45, 3.99], "electron_affinity_eV": [1.58, 3.12], "mean_tensile_surface_stress_averaged_over_directions_N_per_m": 0.5, "outer_atoms_move_out_from_slab_middle_A": [{"O": -0.05}, {"O": {"least": -0.27, "greatest": 0.13}, "Mo": -0.21, "Gd": 0.01}], "moment_within_spheres_of_topmost_atoms_μB": [{"Gd": 6.82, "Mo": 0.51}, {"Gd": 6.82, "Mo": 0.49}], "their_moment_within_spheres_in_the_crystal_μB": [{"Gd": 6.83, "Mo": 0.52}, {"Gd": 6.83, "Mo": 0.52}]}, "ground_state": {"method": "r²SCAN+U", "program": "dft", "energy_above_hull_meV_per_atom": 0, "magnetic_order": "antiferromagnetic"}, "notes_on_the_results": {"notes": ["Those differ slightly, which adds to the error of any difference between the runs, and can by itself fail a check.", "A calculation of the band edges in HSE06 failed, since the slab's spins changed in one of its runs.", "In the slab's middle, the orbitals that have a U started from the crystal's own filling. Near its faces they went on from a thinner slab's, which had started from that too. The free atoms were slightly shaken. Some or all of the outer Mo ions ended in another filling than the crystal's. The outer ions' other fillings weren't searched, and one may lie lower.", "The remaining notes are on the crystal's structure and ground state.", "The crystal's relaxation began in space group P-1 with 10 atoms in the primitive cell, and ended within 0.03 Å of the higher symmetry of space group C2/m."]}, "run_times": {"this_property": ["The learned potential PET-OMat, first guess at the structure, which DFT may not use (20 atoms): 8 s on 4 vCPUs (AMD EPYC).", "The learned potential PET-OMat, screening and relaxations of candidate slabs, 4 runs: from 58 s (at most 96 atoms, 1 face) to 4.9 min (at most 96 atoms, 11 faces) on 16 vCPUs, summing to 12 min.", "r²SCAN+U single point, 14 runs (spin-polarised): from 11 s (20 atoms, 128 k-points) to 16 min (60 atoms, 60 k-points, cell with vacuum) on 16 vCPUs, summing to 51 min.", "r²SCAN+U single point (100 atoms, 60 k-points, spin-polarised, cell with vacuum): 28 min on 32 vCPUs (Intel Xeon).", "r²SCAN+U relaxation in a fixed cell, 8 runs (spin-polarised): from 47 s (20 atoms, 100 k-points, 6 steps) to 10 min (40 atoms, 16 k-points, cell with vacuum, 12 steps) on 16 vCPUs, summing to 40 min.", "r²SCAN+U single point with band energies, 4 runs (spin-polarised): from 10 s (20 atoms, 24 k-points, bands at 1 k-point) to 5.2 min (60 atoms, 25 k-points, bands at 38 k-points, cell with vacuum) on 16 vCPUs, summing to 11 min.", "HSE06 single point with band energies, 2 runs (20 atoms, 24 k-points, bands at 4 k-points, spin-polarised): 50 to 68 s each on 16 vCPUs (Intel Xeon).", "PBEsol+U single point, 2 runs (20 atoms, 8 k-points, spin-polarised): 9 to 11 s each on 4 vCPUs (AMD EPYC).", "PBEsol+U search for the lowest filling of the orbitals (20 atoms, 8 k-points, spin-polarised, light settings): 2.2 min on 4 vCPUs (AMD EPYC).", "HSE06 single point (40 atoms, 9 k-points, spin-polarised, cell with vacuum): 23 min on 16 vCPUs (AMD EPYC).", "r²SCAN+U relaxation in a fixed cell (60 atoms, 12 k-points, spin-polarised, cell with vacuum, 19 steps): 2.5 h on 16 vCPUs (Intel Xeon).", "HSE06 single point, unfinished (60 atoms, 4 k-points, spin-polarised, cell with vacuum): 10 h on 16 vCPUs (Intel Xeon).", "Together these used 252 vCPU-hours.", "These runs were for 4 cuts of its faces together."]}}